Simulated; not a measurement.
{"formula": "SrNb4O11", "space_group": "P6_322", "property": "electronic permittivity and Born charges", "method": {"name": "HSE06 perturbation theory, with the ions held, on the structure from r²SCAN", "program": "dft", "known_error": "In our tests of HSE06 on 19 crystals without moments, the electronic permittivity was typically 2% from the measured one, and at worst 35% too low."}, "notes": ["The indices and the reflectance, at normal incidence, hold well below the gap and above the vibrations, and the polarisability is by Clausius and Mossotti's relation. A single permittivity is a mean over directions, and the single index and the reflectance follow from the mean electronic permittivity. The principal indices are listed lowest first, and the birefringence is their spread.", "Tensors have x along a and y in the plane of a and b, and a Born tensor is that of the atom at its site's listed position, with a row for each direction of the field. An element's sites are numbered in the structure's order.", "The structure's stability wasn't tested in HSE06.", "The remaining notes are on the crystal's structure and ground state.", "In a wide-gap oxide of Ti, V, Nb, Ta, Mo or W, the gap in r²SCAN is typically 0 to 15% below the measured edge of absorption, by our tests."], "caution": "The crystal's structure or ground state is in some doubt; see the notes after the results.", "values": {"electronic_permittivity": 5.07, "refractive_index": 2.25, "principal_refractive_indices": [2.229, 2.229, 2.295], "birefringence": 0.067, "reflectance_below_the_gap": 0.148, "electronic_polarisability_Å3_per_formula_unit": 29.0, "electronic_permittivity_tensor": [[4.97, 0, 0], [0, 4.97, 0], [0, 0, 5.27]], "born_charges_e": [{"site": "Sr", "mean": 2.54, "tensor": [[2.38, 0, 0], [0, 2.38, 0], [0, 0, 2.84]]}, {"site": "Nb1", "mean": 8.23, "tensor": [[6.73, 0, 0], [0, 6.73, 0], [0, 0, 11.22]]}, {"site": "Nb2", "mean": 7.55, "tensor": [[7.34, 0, 0], [0, 7.99, 1.89], [0, 0.74, 7.32]]}, {"site": "O1", "mean": -2.85, "tensor": [[-3.52, -0.16, 0], [0.16, -3.52, 0], [0, 0, -1.51]]}, {"site": "O2", "mean": -3.08, "tensor": [[-2.17, 0, 0], [0, -6.09, 0.13], [0, -0.09, -0.98]]}, {"site": "O3", "mean": -3.08, "tensor": [[-2.06, -0.91, -0.95], [-0.93, -2.17, -1.85], [-0.91, -1.77, -5.01]]}]}, "structure": {"cell": {"a": 6.28, "c": 12.35}, "sites": [["Sr", "2c", "1/3", "2/3", 0.25], ["Nb", "2d", "1/3", "2/3", 0.75], ["Nb", "6g", 0.6446, 0, 0], ["O", "4f", "1/3", "2/3", 0.0346], ["O", "6g", 0.2425, 0, 0], ["O", "12i", 0.0626, 0.4367, 0.6538]], "relaxed_in": "r²SCAN", "starting_structure": "a guess, made by putting other elements into another crystal's structure, and relaxing or resizing it with learned potentials"}, "ground_state": {"method": "r²SCAN", "program": "dft", "energy_above_hull_meV_per_atom": 0, "magnetic_order": "none"}, "notes_on_the_results": {"notes": ["The remaining notes are on the crystal's structure and ground state.", "In a separate calculation of its elastic constants at 0 K, a strain lowered the structure's energy, so it came out mechanically unstable. These values are for it undistorted."]}, "run_times": {"this_property": ["HSE06 single point (32 atoms, 18 k-points): 32 s on 16 vCPUs (AMD EPYC).", "HSE06 DFPT permittivity and Born charges with their ground state (32 atoms, 18 k-points, further k-points of its own for the field's response): 93 s on 32 vCPUs (AMD EPYC).", "Together these used 58 vCPU-minutes."]}}